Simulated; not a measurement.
{"formula": "MnGaAl3", "space_group": "Imma", "property": "Bader charges", "method": {"name": "r²SCAN, with Bader's analysis of the density", "program": "our DFT code", "known_error": "In our tests on over 100 crystals, our DFT code's and VASP's mean charges of an element differed by 0.01 e in the median, and by about 0.3 e at most, in perchlorates, where our DFT code's match a calculation with all the electrons."}, "notes": ["A Bader charge is not an oxidation state: in a salt it's usually smaller, and in an alloy it also counts how the atoms share the space.", "Our own script averages the atoms' charges, and gives any maximum of the density on a bond between two like atoms of a non-metal or metalloid to those atoms.", "Electrons between the atoms, as in an electride, count as an atom's unless the density has a maximum there.", "The remaining notes are on the crystal's structure and ground state.", "r²SCAN can give a metal moments that are too large, or that the real one lacks, and can choose the wrong order."], "caution": "Some of these results are doubtful; see the notes after them.", "values": {"mean_charges_e": {"Mn": -1.4, "Ga": -0.48, "Al": null}, "mean_basin_volumes_Å3": {"Mn": 18.9, "Ga": 19.5, "Al": 12.7}, "electrons_outside_the_atoms_per_formula_unit": null}, "structure": {"cell": {"a": 4.938, "b": 9.762, "c": 6.536}, "sites": [["Mn", "4e", 0, 0.25, 0.9209], ["Ga", "4a", 0, 0, 0], ["Al", "4c", 0.25, 0.25, 0.25], ["Al", "8h", 0, 0.1181, 0.5946]], "relaxed_in": "r²SCAN", "starting_structure": "a calculated one from the Alexandria database"}, "ground_state": {"method": "r²SCAN", "program": "our DFT code", "energy_above_hull_meV_per_atom": 99, "magnetic_order": "antiferromagnetic"}, "notes_on_the_results": {"notes": ["The density has maxima away from the nuclei, whose 0.44 electrons per formula unit belong to no atom.", "Some are so faint that a small change of the density could remove them. Al has +0.77 e with them and about +0.63 without, so its charge is not settled.", "The basins leave out 3% of the cell, where the density is under 0.001 electrons per bohr³ or belongs to no atom."]}, "run_times": {"this_property": ["Our DFT code, r²SCAN single point with Bader charges (20 atoms, 288 k-points, spin-polarised): 53 s on 16 vCPUs (AMD EPYC)."]}}